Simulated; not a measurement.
{"formula": "C8H28AgBiBr8N4", "space_group": "P-1", "property": "electric field gradients and quadrupole couplings", "method": {"name": "r²SCAN+rVV10", "program": "dft", "known_error": "In our tests on 74 crystals, 83 quadrupole couplings of various elements lay typically 10% from the measured ones, and within 25% four times in five, though small ones can be far off."}, "notes": ["The gradients are for atoms at rest. Vzz is the tensor's principal value of largest size. A coupling is the size of eQVzz/h, for the isotope's tabulated quadrupole moment Q (Stone, IAEA, INDC(NDS)-0833, 2021, and for Bi arXiv:2503.19488). A site's number counts its element's sites in the structure's order. The gradients are calculated with harder PAW data than usual, which can change the gradients at elements other than Bi by about a tenth.", "Spin–orbit coupling is left out, which can move the gradients at and beside Bi. In our tests it moved some heavy elements' by next to nothing, and Bi's in Bi₂Se₃ by over half.", "Our tests had no ²H, and no ¹⁴N in a molecule. Where water or a CH₃, NH₃ or NH₄ group turns, a measured coupling is an average, and can be far smaller.", "The remaining notes are on the crystal's structure and ground state.", "r²SCAN+rVV10 puts Cu's and Ag's filled d levels too high, so such a compound's gap is typically 0.6 to 1.1 eV too narrow, and can close.", "With spin–orbit coupling a gap in r²SCAN+rVV10 is usually too narrow, so it needn't be nearer the real one than the gap without."], "caution": "Some of these results are doubtful; see the notes after them.", "values": {"sites": {"Ag": {"Vzz_1e21_V_per_m2": -12.1, "asymmetry": 0.07}, "Bi": {"Vzz_1e21_V_per_m2": 6.09, "asymmetry": 0.19, "Vzz_axis": "towards a neighbouring Br", "isotope": "209Bi", "quadrupole_coupling_size_MHz": 62.1, "highest_NQR_line_MHz": 10.3}, "C1": {"Vzz_1e21_V_per_m2": 4.48, "asymmetry": 0.19}, "C2": {"Vzz_1e21_V_per_m2": 0.85, "asymmetry": 0.98}, "C3": {"Vzz_1e21_V_per_m2": 4.45, "asymmetry": 0.2}, "C4": {"Vzz_1e21_V_per_m2": 0.82, "asymmetry": 0.98}, "N1": {"Vzz_1e21_V_per_m2": 1.26, "asymmetry": 0.16, "isotope": "14N", "quadrupole_coupling_size_MHz": 0.621, "highest_NQR_line_MHz": 0.491}, "N2": {"Vzz_1e21_V_per_m2": 1.34, "asymmetry": 0.62, "isotope": "14N", "quadrupole_coupling_size_MHz": 0.664, "highest_NQR_line_MHz": 0.601}, "H1": {"Vzz_1e21_V_per_m2": 2.87, "asymmetry": 0.02, "isotope": "2H", "quadrupole_coupling_size_MHz": 0.198, "highest_NQR_line_MHz": 0.149}, "H2": {"Vzz_1e21_V_per_m2": 2.55, "asymmetry": 0.07, "isotope": "2H", "quadrupole_coupling_size_MHz": 0.176, "highest_NQR_line_MHz": 0.135}, "H3": {"Vzz_1e21_V_per_m2": 2.85, "asymmetry": 0.02, "isotope": "2H", "quadrupole_coupling_size_MHz": 0.197, "highest_NQR_line_MHz": 0.149}, "H4": {"Vzz_1e21_V_per_m2": 2.58, "asymmetry": 0.03, "isotope": "2H", "quadrupole_coupling_size_MHz": 0.178, "highest_NQR_line_MHz": 0.135}, "H5": {"Vzz_1e21_V_per_m2": 2.76, "asymmetry": 0.02, "isotope": "2H", "quadrupole_coupling_size_MHz": 0.191, "highest_NQR_line_MHz": 0.144}, "H6": {"Vzz_1e21_V_per_m2": 2.59, "asymmetry": 0.06, "isotope": "2H", "quadrupole_coupling_size_MHz": 0.179, "highest_NQR_line_MHz": 0.137}, "H7": {"Vzz_1e21_V_per_m2": 2.6, "asymmetry": 0.08, "isotope": "2H", "quadrupole_coupling_size_MHz": 0.179, "highest_NQR_line_MHz": 0.138}, "H8": {"Vzz_1e21_V_per_m2": 2.54, "asymmetry": 0.08, "isotope": "2H", "quadrupole_coupling_size_MHz": 0.176, "highest_NQR_line_MHz": 0.135}, "H9": {"Vzz_1e21_V_per_m2": 2.57, "asymmetry": 0.06, "isotope": "2H", "quadrupole_coupling_size_MHz": 0.178, "highest_NQR_line_MHz": 0.136}, "H10": {"Vzz_1e21_V_per_m2": 2.52, "asymmetry": 0.02, "isotope": "2H", "quadrupole_coupling_size_MHz": 0.174, "highest_NQR_line_MHz": 0.132}, "H11": {"Vzz_1e21_V_per_m2": 2.6, "asymmetry": 0.03, "isotope": "2H", "quadrupole_coupling_size_MHz": 0.18, "highest_NQR_line_MHz": 0.136}, "H12": {"Vzz_1e21_V_per_m2": 2.57, "asymmetry": 0.07, "isotope": "2H", "quadrupole_coupling_size_MHz": 0.178, "highest_NQR_line_MHz": 0.136}, "H13": {"Vzz_1e21_V_per_m2": 3.09, "asymmetry": 0.01, "isotope": "2H", "quadrupole_coupling_size_MHz": 0.214, "highest_NQR_line_MHz": 0.161}, "H14": {"Vzz_1e21_V_per_m2": 2.85, "asymmetry": 0.02, "isotope": "2H", "quadrupole_coupling_size_MHz": 0.197, "highest_NQR_line_MHz": 0.149}, "Br1": {"Vzz_1e21_V_per_m2": 13.1, "asymmetry": 0.19, "isotope": "79Br", "quadrupole_coupling_size_MHz": 97.4, "highest_NQR_line_MHz": 49.0}, "Br2": {"Vzz_1e21_V_per_m2": 22.0, "asymmetry": 0.26, "isotope": "79Br", "quadrupole_coupling_size_MHz": 164, "highest_NQR_line_MHz": 82.9}, "Br3": {"Vzz_1e21_V_per_m2": 21.2, "asymmetry": 0.23, "isotope": "79Br", "quadrupole_coupling_size_MHz": 158, "highest_NQR_line_MHz": 79.9}, "Br4": {"Vzz_1e21_V_per_m2": 18.8, "asymmetry": 0.2, "isotope": "79Br", "quadrupole_coupling_size_MHz": 141, "highest_NQR_line_MHz": 70.8}}}, "structure": {"cell": {"a": 8.048, "b": 8.089, "c": 9.633, "alpha": 101.28, "beta": 92.05, "gamma": 90.79}, "sites": [["Ag", "1a", 0, 0, 0], ["Bi", "1e", 0.5, 0.5, 0], ["C", "2i", 0.0831, 0.3512, 0.6227], ["C", "2i", 0.0811, 0.4947, 0.5424], ["C", "2i", 0.4146, 0.8695, 0.6335], ["C", "2i", 0.4194, 0.999, 0.5394], ["N", "2i", 0.0233, 0.6172, 0.2508], ["N", "2i", 0.4669, 0.0863, 0.2411], ["H", "2i", 0.0303, 0.7246, 0.2087], ["H", "2i", 0.0388, 0.2328, 0.5561], ["H", "2i", 0.0276, 0.4795, 0.8253], ["H", "2i", 0.1073, 0.6145, 0.616], ["H", "2i", 0.1441, 0.5871, 0.2743], ["H", "2i", 0.1855, 0.4736, 0.4718], ["H", "2i", 0.2081, 0.3335, 0.6638], ["H", "2i", 0.2915, 0.8619, 0.6761], ["H", "2i", 0.3126, 0.9697, 0.4646], ["H", "2i", 0.3439, 0.0703, 0.2664], ["H", "2i", 0.3984, 0.1245, 0.6026], ["H", "2i", 0.4475, 0.7447, 0.5768], ["H", "2i", 0.4664, 0.1795, 0.1828], ["H", "2i", 0.4959, 0.0221, 0.8245], ["Br", "2i", 0.0618, 0.0457, 0.2758], ["Br", "2i", 0.2213, 0.7007, 0.9511], ["Br", "2i", 0.2902, 0.2057, 0.945], ["Br", "2i", 0.4345, 0.5395, 0.2949]], "relaxed_in": "r²SCAN+rVV10", "starting_structure": "a calculated one from the Open Quantum Materials Database"}, "ground_state": {"method": "r²SCAN+rVV10", "program": "dft", "energy_above_hull_meV_per_atom": 43, "magnetic_order": "none"}, "notes_on_the_results": {"notes": ["By Löwdin's projections, Bi's p orbital along the axis of Vzz holds 0.68 electrons, and the two across it 0.69 each on average. These counts move charge from anions to cations, so they compare only between sites with like neighbours, and to about 0.03 electron. In our tests an imbalance of under 0.2 electron followed the gradient poorly.", "Where the asymmetry is near 1, Vzz's sign and axis say little."]}, "run_times": {"this_property": ["r²SCAN+rVV10 single point with electric field gradients (50 atoms, 72 k-points, 800 eV cutoff): 78 s on 16 vCPUs (Intel Xeon).", "r²SCAN+rVV10 single point (50 atoms, 72 k-points): 30 s on 16 vCPUs (Intel Xeon).", "Together these used 29 vCPU-minutes."]}}